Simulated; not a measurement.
{"formula": "VFeRuGe", "space_group": "F-43m", "property": "relaxed structure and formation energy", "method": {"name": "r²SCAN", "program": "dft", "known_error": "On magnetic metals in our tests, it missed measured formation enthalpies by 0.08 eV per atom and volumes by 2% on average. Its competing phases and elements may have used any of our builds. Put on one zero, their energies agreed within 0.13 meV per atom in nine of ten, but about one magnetic run in fifty ended in another state."}, "notes": ["A learned potential took the relaxation's first steps, and DFT finished it. No distortion of lower symmetry was looked for, except any that an order of spins or orbitals brings, so the crystal may be unstable against one.", "The hull is built from a list of measured and predicted phases of these elements, in the same method. Most of those were relaxed by a learned potential and then loosely by DFT, which in a few left the potential's cell as it was.", "In our tests the cohesive energies of 22 transition metals missed by 0.4 eV per atom on average, and a compound carries its elements' errors in proportion.", "The states at the Fermi level are averaged over about 0.1 eV.", "Our list of phases has no other structure of this formula, so none was compared.", "r²SCAN puts the magnetic metals Cr, Fe and Co too low in energy beside many of their compounds, so one that has been made can seem unstable, most of all where that element is among its competing phases. In our tests, the formation energies of CoSb, Co₂P, Zr₂Co, HfCo₂, FeGe, FeSi and Cr₃Si lay about 0.1 to 0.2 eV per atom above measured ones, but those of Pt's alloys with Cr or Fe (CrPt₃, FePt, FePt₃ and Fe₃Pt) lay about as far below.", "r²SCAN can give a metal moments that are too large, or that the real one lacks, and can choose the wrong order."], "caution": "Some of these results are doubtful; see the notes after them.", "values": {"formation_energy_eV_per_atom": -0.251, "energy_above_hull_meV_per_atom": 70, "cohesive_energy_eV_per_atom": 5.13, "band_gap_eV": 0.0, "states_at_fermi_level_per_eV_per_atom": 0.37, "unenhanced_sommerfeld_coefficient_mJ_per_K2_per_mol_of_atoms": 0.87, "density_g_per_cm3": 9.06, "volume_Å3_per_atom": 12.86, "magnetic_order": "antiferromagnetic", "kind_of_order_is_decided_in_this_method": true, "net_moment_μB_per_formula_unit": 0.0, "dimensions_of_bonding": 3, "is_polar": false, "nearest_neighbours_Å": {"Fe–Ge": 2.56, "V–Ru": 2.56}, "neighbours": {"V": "4 Ru at 2.56 Å, 4 Fe at 2.56 Å and 6 Ge at 2.95 Å", "Fe": "4 Ge at 2.56 Å, 4 V at 2.56 Å and 6 Ru at 2.95 Å", "Ru": "4 V at 2.56 Å, 4 Ge at 2.56 Å and 6 Fe at 2.95 Å", "Ge": "4 Fe at 2.56 Å, 4 Ru at 2.56 Å and 6 V at 2.95 Å"}, "lowest_mixture_of_other_formulas": [{"formula": "Ru2VGe", "space_group": "Fm-3m", "share_of_atoms": 0.339, "formation_energy_eV_per_atom": -0.42, "structure_is_from": "the Materials Project"}, {"formula": "Fe9Ge", "space_group": "C2/m", "share_of_atoms": 0.278, "formation_energy_eV_per_atom": -0.05, "structure_is_by_analogy": true}, {"formula": "V5RuGe2", "space_group": "P-4m2", "share_of_atoms": 0.265, "formation_energy_eV_per_atom": -0.476, "structure_is_by_analogy": true}, {"formula": "Ru2Ge3", "space_group": "Pbcn", "share_of_atoms": 0.119, "formation_energy_eV_per_atom": -0.326, "structure_is_from": "the Materials Project"}], "energy_above_that_mixture_meV_per_atom": 70}, "structure": {"cell": {"a": 5.903}, "sites": [["V", "4a", 0, 0, 0], ["Fe", "4c", 0.25, 0.25, 0.25], ["Ru", "4d", 0.75, 0.75, 0.75], ["Ge", "4b", 0.5, 0.5, 0.5]], "relaxed_in": "r²SCAN", "before_relaxation": {"source": "a calculated one from the Open Quantum Materials Database", "space_group": "F-43m", "cell": {"a": 5.884}, "sites": [["V", "4a", 0, 0, 0], ["Fe", "4c", 0.25, 0.25, 0.25], ["Ru", "4d", 0.75, 0.75, 0.75], ["Ge", "4b", 0.5, 0.5, 0.5]]}}, "notes_on_the_results": {"notes": ["The formation energy is relative to bcc V, ferromagnetic bcc Fe, hcp Ru and diamond Ge.", "In its magnetic order, a distortion strains the crystal by up to 3.0%, which is averaged out in the structure that is given."]}, "run_times": {"relaxation_and_ground_state": ["The learned potential PET-OMat, first guess at the structure, which DFT may not use (4 atoms): 8 s on 4 vCPUs (AMD EPYC).", "r²SCAN single point, 10 runs: from 5 s (4 atoms, 1,024 k-points, light settings) to 40 s (8 atoms, 864 k-points, spin-polarised) on 4 vCPUs (AMD EPYC), summing to 2.8 min.", "r²SCAN single point (16 atoms, 256 k-points, spin-polarised, light settings): 14 s on 16 vCPUs (AMD EPYC).", "r²SCAN relaxation, 3 runs (4 atoms, 9×9×9 k-mesh, spin-polarised): from 12 s (4 steps) to 17 s (7 steps) on 4 vCPUs (AMD EPYC), summing to 44 s.", "r²SCAN relaxation, 5 runs (spin-polarised): from 9 s (4 atoms, 16×16×16 k-mesh, 4 steps) to 28 s (16 atoms, 200 k-points, 6 steps) on 16 vCPUs (AMD EPYC), summing to 72 s.", "r²SCAN single point, 2 runs (4 atoms, spin-polarised, light settings): 13 s (9×9×9 k-mesh) and 19 s (1,024 k-points) on 4 vCPUs (AMD EPYC).", "r²SCAN single point with band energies (8 atoms, 864 k-points, bands at 209 k-points, spin-polarised): 22 s on 16 vCPUs (AMD EPYC).", "Together these used 46 vCPU-minutes."]}}